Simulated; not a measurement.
{"material": "HfO2 with Al on 6.25% of the cation sites, compensating vacancies on 1.56% of the O sites and uncompensated vacancies on 3.12% of the O sites, stress-free", "wanted": "its permittivity, stiffness and piezoelectric constants", "series": ["HfO2 with 2 Al on cation sites, 1 anion vacancy and n uncompensated anion vacancies, in a cell of 32 formula units, stress-free: the number n changes", "Fluorite oxides with 2 Al on cation sites, 1 anion vacancy and 2 uncompensated anion vacancies, in a cell of 32 formula units, stress-free: the host changes", "HfO2 with 2 X on cation sites, 1 anion vacancy and 2 uncompensated anion vacancies, in a cell of 32 formula units, stress-free: the element X changes"], "method": "Plane-wave PAW DFT in our DFT code, at 0 K, in a neutral periodic cell of 32 formula units, Hf30Al2O61, with a smooth cutoff centred at 570 eV (510 in HSE06). Structures were searched with the learned potential PET-MAD, and relaxed on the forces of r²SCAN+rVV10. The cations are in one fixed quasi-random arrangement. Vacancies and guest anions are on the lowest sites that a search of each stress-free phase found. The search for the tetragonal phase leans against forms in which Hf and Zr lose their eighth bond, so such a form can lie lower. The cell's edges are relaxed and its angles held, but for the monoclinic one. Values in r²SCAN, PBEsol, LDA and HSE06 are each relaxed again in that functional, on its own lattice. Gaps are between the last filled and the first empty level on four k-points that include Γ, after a search for lower electronic states. Optical permittivities and Born charges are by perturbation theory, on k-points that our DFT code refines. The ions' harmonic response, the stiffness and the Berry phases are by finite differences on the k-point (¼, ¼, ¼), and in HSE06 on those four points.", "definitions": "Permittivities are relative and at fixed strain, stiffnesses are at fixed field, and piezoelectric constants are the proper ones. All are those of one domain, with no part from moving walls, hopping defects or a change of phase. Axes 1, 2 and 3 are x, y and z, which lie along or near each cell's a, b and c. In the polar phase a is the long axis, and c points along the polarisation as counted from the fluorite structure. The tetragonal phase has a cell like the fluorite's, and its fourfold axis is that of its largest shift, which is usually a. d33f is along c, with the plane across it clamped. A mean is a third of the trace. The effective polar frequency is that at which one vibration with all the Born charges' strength would give the ions' part of the permittivity. The shifts are means along axis 3, for a field or a strain along it, and linearity is tested only there. Coordinations are Hoppe's effective ones.", "known_errors": ["Mean errors of r²SCAN+rVV10 against measurements at room temperature, with marks that were set beforehand: monoclinic and polar fluorites' static permittivity, 17% on 4 values (mark 25%); bulk yttria-stabilised zirconia's static permittivity, 21% on 4 values (mark 20%) and 44% on 1 change with doping, which misses; doped tetragonal and cubic films' static permittivity, 41% on 6 values (mark 25%), which misses; yttria-stabilised zirconia's optical permittivity, 9% on 1 value (mark 10%).", "For HfO2 and its alloys alone, the sizes were off by these amounts: static permittivity −31 to +145% (8 values).", "For ZrO2 and its alloys alone, the sizes were off by these amounts: static permittivity −11 to +27% (6 values); optical permittivity +9% (1 value).", "Laboratories differ by up to about half on these permittivities. Stiffnesses, piezoelectric constants, strained films and uncompensated vacancies weren't checked against measurements.", "Against denser k-meshes, in one or two doped cells, the semilocal permittivities, stiffnesses and e33 moved by 0.2% at most, and the shears' e by under 2%, but the one k-point splits tetragonal HfO2's two equal principal values by up to 6%.", "In 16 polar cells VASP, along our DFT code's patterns of shifts, differed on average by 2.9% in the ions' part of ε33, 3.7% in e33 and 0.6% in C33.", "In 3 doped hafnias, the standard deviation between two or three quasi-random arrangements was 0 to 2% in the monoclinic phase's mean static permittivity, 1 to 5% in the polar one's, 18 to 39% in the tetragonal one's and 7 to 43% in e33.", "In 5 doped zirconias, the standard deviation between two or three quasi-random arrangements was 0 to 1% in the monoclinic phase's mean static permittivity, 1 to 10% in the polar one's, 2 to 7% in the tetragonal one's and 3 to 32% in e33."], "doubts": ["Some of these results are doubtful; see the notes after them."], "phases": {"polar orthorhombic (Pca2₁)": {"mean_static_permittivity": {"r²SCAN+rVV10": 21.3, "r²SCAN": 21.8, "PBEsol": 22.7, "LDA": 21.8, "HSE06": 21.0}, "static_permittivity_11_22_33": {"r²SCAN+rVV10": [18.8, 22.7, 22.3], "r²SCAN": [19.3, 23.6, 22.7], "PBEsol": [20.1, 24.4, 23.4], "LDA": [19.3, 23.3, 22.7], "HSE06": [18.5, 22.5, 22.0]}, "mean_optical_permittivity": {"r²SCAN+rVV10": 5.0, "r²SCAN": 4.96, "PBEsol": 5.52, "LDA": 5.59, "HSE06": 4.62}, "e33_C_per_m2": {"r²SCAN+rVV10": -1.15, "r²SCAN": -1.06, "PBEsol": -1.13, "LDA": -1.24, "HSE06": -1.05}, "e31_C_per_m2": {"r²SCAN+rVV10": -1.07, "r²SCAN": -1.28, "PBEsol": -1.08, "LDA": -0.82, "HSE06": -1.28}, "e32_C_per_m2": {"r²SCAN+rVV10": -1.08, "r²SCAN": -1.05, "PBEsol": -1.07, "LDA": -1.09, "HSE06": -1.0}, "e15_C_per_m2": {"r²SCAN+rVV10": -0.15, "r²SCAN": -0.21, "PBEsol": -0.15, "LDA": -0.08, "HSE06": -0.2}, "e24_C_per_m2": {"r²SCAN+rVV10": 0.83, "r²SCAN": 0.84, "PBEsol": 0.86, "LDA": 0.89, "HSE06": 0.78}, "d33_pm_per_V": {"r²SCAN+rVV10": -1.9, "r²SCAN": -1.5, "PBEsol": -1.9, "LDA": -2.4, "HSE06": -1.6}, "d31_pm_per_V": {"r²SCAN+rVV10": -1.7, "r²SCAN": -2.6, "PBEsol": -1.8, "LDA": -0.6, "HSE06": -2.7}, "d32_pm_per_V": {"r²SCAN+rVV10": -1.5, "r²SCAN": -1.2, "PBEsol": -1.5, "LDA": -1.7, "HSE06": -1.0}, "d15_pm_per_V": {"r²SCAN+rVV10": -1.9, "r²SCAN": -2.8, "PBEsol": -2.1, "LDA": -1.0, "HSE06": -2.8}, "d24_pm_per_V": {"r²SCAN+rVV10": 9.9, "r²SCAN": 10.3, "PBEsol": 11.0, "LDA": 10.8, "HSE06": 9.4}, "d33f_pm_per_V": {"r²SCAN+rVV10": -2.92, "r²SCAN": -2.68, "PBEsol": -3.04, "LDA": -3.21, "HSE06": -2.64}, "C11_C22_C33_GPa": {"r²SCAN+rVV10": [377, 393, 393], "r²SCAN": [360, 390, 393], "PBEsol": [363, 373, 373], "LDA": [394, 392, 388], "HSE06": [354, 395, 398]}, "C23_C13_C12_GPa": {"r²SCAN+rVV10": [136, 119, 150], "r²SCAN": [134, 112, 141], "PBEsol": [131, 118, 146], "LDA": [140, 132, 162], "HSE06": [133, 107, 137]}, "C44_C55_C66_GPa": {"r²SCAN+rVV10": [85, 79, 117], "r²SCAN": [84, 73, 112], "PBEsol": [79, 74, 112], "LDA": [83, 81, 121], "HSE06": [85, 72, 111]}, "Hill_bulk_and_shear_moduli_GPa": {"r²SCAN+rVV10": [219, 104], "r²SCAN": [212, 101], "PBEsol": [211, 98], "LDA": [226, 104], "HSE06": [211, 101]}, "gap_eV": {"r²SCAN+rVV10": 1.2, "r²SCAN": 1.24, "PBEsol": 0.88, "LDA": 0.8, "HSE06": 1.89}, "lattice_constants_A": {"r²SCAN+rVV10": [5.211, 4.989, 5.011], "r²SCAN": [5.227, 5.001, 5.025], "PBEsol": [5.208, 4.989, 5.009], "LDA": [5.16, 4.949, 4.965], "HSE06": [5.225, 5.005, 5.028]}, "what_explains_them_in_r²SCAN+rVV10": {"volume_per_cation_site_A3": 32.56, "density_g_per_cm3": 10.174, "by_element": {"Al": {"coordination": 5.1, "bond_A": 1.895, "bader_charge_e": 2.59, "mean_born_charge_e": 3.35, "shift_against_O_pm_per_MV_per_cm": 0.52, "shift_against_O_pm_per_percent_of_strain": -0.79}, "Hf": {"coordination": 6.4, "bond_A": 2.124, "bader_charge_e": 2.64, "mean_born_charge_e": 5.05, "shift_against_O_pm_per_MV_per_cm": 0.73, "shift_against_O_pm_per_percent_of_strain": -0.86}, "O": {"coordination": 3.3, "bond_A": 2.105, "bader_charge_e": -1.39, "mean_born_charge_e": -2.59}}, "largest_shear_stress_that_the_held_shape_leaves_GPa": 1.2, "anions'_mean_polar_shift_A": 0.26, "vacancies'_and_guest_anions'_sites": [{"what": "anion vacancy", "bonded_sites": ["Al", "Hf", "Hf"], "nearest_dopant_A": 2.1, "nearest_vacancy_A": 3.9}, {"what": "anion vacancy", "bonded_sites": ["Al", "Hf", "Hf", "Hf"], "nearest_dopant_A": 2.2, "nearest_vacancy_A": 4.2}, {"what": "anion vacancy", "bonded_sites": ["Al", "Hf", "Hf", "Hf"], "nearest_dopant_A": 2.2, "nearest_vacancy_A": 3.9}], "effective_polar_frequency_per_cm": 310, "ions'_part_of_the_permittivity_33": {"linear": 17.4, "between fields of ±1 MV/cm": 17.4}, "with_the_ions_clamped": {"e33_C_per_m2": 0.54, "C33_GPa": 444}, "ions'_part_of_e33_C_per_m2": {"linear": -1.69, "between strains of ±0.5%": -1.69}}}, "tetragonal (P4₂/nmc)": {"mean_static_permittivity": {"r²SCAN+rVV10": 25.7, "r²SCAN": 26.8, "PBEsol": 27.9, "LDA": 26.0, "HSE06": 26.1}, "static_permittivity's_principal_values": {"r²SCAN+rVV10": [20.4, 27.5, 29.3], "r²SCAN": [20.7, 28.7, 31.0], "PBEsol": [22.0, 29.9, 31.9], "LDA": [21.1, 27.7, 29.3], "HSE06": [20.4, 27.9, 30.0]}, "mean_optical_permittivity": {"r²SCAN+rVV10": 4.93, "r²SCAN": 4.9, "PBEsol": 5.39, "LDA": 5.46, "HSE06": 4.59}, "Hill_bulk_and_shear_moduli_GPa": {"r²SCAN+rVV10": [215, 87]}, "gap_eV": {"r²SCAN+rVV10": 1.8, "r²SCAN": 1.83, "PBEsol": 1.42, "LDA": 1.31, "HSE06": 2.5}, "lattice_constants_A": {"r²SCAN+rVV10": [5.144, 5.039, 5.036], "r²SCAN": [5.164, 5.051, 5.047], "PBEsol": [5.138, 5.04, 5.035], "LDA": [5.084, 4.998, 4.994], "HSE06": [5.163, 5.052, 5.049]}, "share_of_Hf_and_Zr_with_eight_bonds_of_those_that_vacancies_allow": {"r²SCAN+rVV10": 0.43, "r²SCAN": 0.43, "PBEsol": 0.43, "LDA": 0.43, "HSE06": 0.48}, "what_explains_them_in_r²SCAN+rVV10": {"volume_per_cation_site_A3": 32.64, "density_g_per_cm3": 10.151, "by_element": {"Al": {"coordination": 4.0, "bond_A": 1.793, "bader_charge_e": 2.58, "mean_born_charge_e": 3.14, "shift_against_O_pm_per_MV_per_cm": 0.72}, "Hf": {"coordination": 6.4, "bond_A": 2.13, "bader_charge_e": 2.65, "mean_born_charge_e": 5.06, "shift_against_O_pm_per_MV_per_cm": 0.95}, "O": {"coordination": 3.2, "bond_A": 2.101, "bader_charge_e": -1.39, "mean_born_charge_e": -2.59}}, "largest_shear_stress_that_the_held_shape_leaves_GPa": 0.9, "anions'_mean_tetragonal_shift_along_a_b_c_A": [0.29, 0.01, 0.04], "vacancies'_and_guest_anions'_sites": [{"what": "anion vacancy", "bonded_sites": ["Al", "Hf", "Hf", "Hf"], "nearest_dopant_A": 2.1, "nearest_vacancy_A": 4.4}, {"what": "anion vacancy", "bonded_sites": ["Hf", "Hf", "Hf", "Hf"], "nearest_dopant_A": 4.5, "nearest_vacancy_A": 4.4}, {"what": "anion vacancy", "bonded_sites": ["Hf", "Hf", "Hf", "Hf"], "nearest_dopant_A": 5.6, "nearest_vacancy_A": 6.3}], "effective_polar_frequency_per_cm": 272, "ions'_part_of_the_permittivity_33": {"linear": 23.4, "between fields of ±1 MV/cm": 23.5}}}, "monoclinic (P2₁/c)": {"mean_static_permittivity": {"r²SCAN+rVV10": 17.0, "r²SCAN": 17.3, "PBEsol": 18.0, "LDA": 17.3, "HSE06": 16.7}, "static_permittivity's_principal_values": {"r²SCAN+rVV10": [14.2, 17.5, 19.3], "r²SCAN": [14.5, 17.7, 19.6], "PBEsol": [15.0, 18.5, 20.5], "LDA": [14.3, 17.8, 19.8], "HSE06": [14.3, 17.0, 18.7]}, "mean_optical_permittivity": {"r²SCAN+rVV10": 4.79, "r²SCAN": 4.75, "PBEsol": 5.23, "LDA": 5.29, "HSE06": 4.44}, "Hill_bulk_and_shear_moduli_GPa": {"r²SCAN+rVV10": [190, 94]}, "gap_eV": {"r²SCAN+rVV10": 1.36, "r²SCAN": 1.38, "PBEsol": 1.05, "LDA": 0.95, "HSE06": 2.02}, "lattice_constants_A": {"r²SCAN+rVV10": [5.249, 5.09, 5.136], "r²SCAN": [5.278, 5.11, 5.138], "PBEsol": [5.253, 5.091, 5.136], "LDA": [5.196, 5.043, 5.1], "HSE06": [5.283, 5.12, 5.134]}, "what_explains_them_in_r²SCAN+rVV10": {"angles_deg": [90.0, 90.0, 99.3], "volume_per_cation_site_A3": 33.85, "density_g_per_cm3": 9.787, "by_element": {"Al": {"coordination": 5.2, "bond_A": 1.919, "bader_charge_e": 2.58, "mean_born_charge_e": 3.38, "shift_against_O_pm_per_MV_per_cm": 0.5}, "Hf": {"coordination": 6.4, "bond_A": 2.116, "bader_charge_e": 2.64, "mean_born_charge_e": 4.98, "shift_against_O_pm_per_MV_per_cm": 0.49}, "O": {"coordination": 3.3, "bond_A": 2.103, "bader_charge_e": -1.38, "mean_born_charge_e": -2.56}}, "largest_shear_stress_that_the_held_shape_leaves_GPa": 1.0, "vacancies'_and_guest_anions'_sites": [{"what": "anion vacancy", "bonded_sites": ["Al", "Hf", "Hf"], "nearest_dopant_A": 2.1, "nearest_vacancy_A": 3.0}, {"what": "anion vacancy", "bonded_sites": ["Al", "Hf", "Hf", "Hf"], "nearest_dopant_A": 2.2, "nearest_vacancy_A": 3.0}, {"what": "anion vacancy", "bonded_sites": ["Hf", "Hf", "Hf", "Hf"], "nearest_dopant_A": 5.9, "nearest_vacancy_A": 4.2}], "effective_polar_frequency_per_cm": 351, "ions'_part_of_the_permittivity_33": {"linear": 12.7, "between fields of ±1 MV/cm": 12.7}}}}, "changes": {"from": "HfO2 with Al on 6.25% of the cation sites and compensating vacancies on 1.56% of the O sites, stress-free", "the polar phase's mean static permittivity": {"r²SCAN+rVV10": -1.8, "r²SCAN": -1.5, "PBEsol": -1.7, "LDA": -1.4, "HSE06": -1.4, "methods_agree_on_the_sign": "yes"}, "the polar phase's e33, in C/m²": {"r²SCAN+rVV10": 0.32, "r²SCAN": 0.16, "PBEsol": 0.32, "LDA": 0.1, "HSE06": 0.15, "methods_agree_on_the_sign": "yes"}, "the polar phase's d33 with its plane clamped, in pm/V": {"r²SCAN+rVV10": 1.2, "r²SCAN": 0.49, "PBEsol": 1.25, "LDA": 0.2, "HSE06": 0.4, "methods_agree_on_the_sign": "yes"}, "the tetragonal phase's mean static permittivity": {"r²SCAN+rVV10": -3.0, "r²SCAN": -3.0, "PBEsol": -3.1, "LDA": -2.9, "HSE06": -2.9, "methods_agree_on_the_sign": "yes", "note": "In at least one method the other case's tetragonal cell is far from its pure phase."}, "the monoclinic phase's mean static permittivity": {"r²SCAN+rVV10": 0.0, "r²SCAN": 0.0, "PBEsol": 0.2, "LDA": 0.1, "HSE06": 0.0, "methods_agree_on_the_sign": "too close to tell"}}, "r²SCAN+rVV10_structure_of_the_polar_phase": {"cell_A": [[10.422, 0.0, 0.0], [0.0, 9.978, 0.0], [0.0, 0.0, 10.021]], "fractional_positions": {"Al": "0.9940 0.9978 0.9853; 0.7826 0.5053 0.7322", "Hf": "0.9842 0.9918 0.5002; 0.0175 0.7630 0.7583; 0.0189 0.7664 0.2370; 0.9756 0.4930 0.9950; 0.9875 0.4964 0.4984; 0.0073 0.2565 0.7491; 0.0161 0.2552 0.2495; 0.7660 0.9911 0.7548; 0.7641 0.9880 0.2580; 0.7327 0.7462 0.9841; 0.7346 0.7580 0.5023; 0.7709 0.4905 0.2544; 0.7199 0.2722 0.9860; 0.7358 0.2664 0.5129; 0.4882 0.9881 0.0011; 0.4841 0.9932 0.5020; 0.5147 0.7516 0.7483; 0.5200 0.7533 0.2497; 0.4798 0.4838 0.0022; 0.4851 0.4909 0.5058; 0.5101 0.2621 0.7552; 0.5207 0.2568 0.2569; 0.2672 0.9898 0.7558; 0.2648 0.9852 0.2487; 0.2377 0.7596 0.0098; 0.2327 0.7587 0.5004; 0.2608 0.4925 0.7512; 0.2655 0.4878 0.2525; 0.2267 0.2511 0.0012; 0.2341 0.2578 0.5018", "O": "0.8687 0.8587 0.8781; 0.8833 0.8586 0.6271; 0.8653 0.8541 0.3732; 0.9099 0.9122 0.1223; 0.9292 0.5957 0.8161; 0.8160 0.5905 0.5690; 0.9377 0.5910 0.3172; 0.8212 0.5999 0.0817; 0.8384 0.3826 0.8681; 0.8851 0.3651 0.6277; 0.8690 0.3552 0.3774; 0.8792 0.3491 0.1201; 0.9188 0.1043 0.8562; 0.8240 0.0992 0.5870; 0.9275 0.0944 0.3276; 0.6162 0.8889 0.8714; 0.6342 0.8978 0.6250; 0.6176 0.8954 0.3735; 0.6493 0.8859 0.1211; 0.6843 0.6430 0.8130; 0.5635 0.6653 0.5643; 0.6848 0.6583 0.3217; 0.5636 0.6582 0.0636; 0.6393 0.4036 0.6499; 0.6203 0.3955 0.3834; 0.6299 0.4009 0.1239; 0.6758 0.1606 0.8219; 0.5670 0.1660 0.5705; 0.6874 0.1598 0.3294; 0.5920 0.1437 0.0838; 0.3690 0.8511 0.8767; 0.3829 0.8550 0.6269; 0.3680 0.8530 0.3757; 0.3909 0.8543 0.1256; 0.4366 0.5796 0.8168; 0.3158 0.5905 0.5705; 0.4350 0.5857 0.3191; 0.3131 0.5829 0.0708; 0.3573 0.3539 0.8766; 0.3813 0.3566 0.6268; 0.3702 0.3530 0.3783; 0.3830 0.3440 0.1269; 0.4329 0.0896 0.8254; 0.3179 0.0898 0.5736; 0.4357 0.0877 0.3188; 0.3179 0.0836 0.0664; 0.1158 0.9036 0.8934; 0.1328 0.8985 0.6289; 0.1159 0.8986 0.3694; 0.1840 0.6641 0.8201; 0.0657 0.6650 0.5731; 0.1819 0.6571 0.3222; 0.0621 0.6677 0.0611; 0.1040 0.3901 0.8740; 0.1327 0.3951 0.6250; 0.1185 0.3923 0.3749; 0.1297 0.3914 0.1230; 0.1777 0.1592 0.8179; 0.0657 0.1600 0.5737; 0.1839 0.1583 0.3209; 0.0635 0.1403 0.0752"}}, "notes_on_the_results": {"doubts": ["In every method the tetragonal cell has distorted with the cell's own period, and only 43 to 48% of the Hf and Zr that could have eight bonds keep them. That can halve its permittivity."]}, "run_times": ["one phase's search with PET-MAD, and its r²SCAN+rVV10 relaxations in our DFT code, 6 runs (95 atoms): 929 to 3,244 s each on 4 vCPUs (AMD EPYC).", "r²SCAN+rVV10 single points in our DFT code with a vacancy on each distinct site, and relaxations with steps from PET-MAD, 6 runs (93 to 94 atoms): 1,783 to 2,911 s each on 8 vCPUs (AMD EPYC).", "r²SCAN+rVV10 relaxations and responses to fields and strains, for 3 phases, in our DFT code (93 atoms): 268 s on one H200.", "the phases relaxed again in r²SCAN, in our DFT code, with steps from PET-MAD (93 atoms): 532 s on 8 vCPUs (AMD EPYC).", "r²SCAN relaxations and responses to fields and strains, for 3 phases, in our DFT code (93 atoms): 161 s on one H200.", "the phases relaxed again in PBEsol, in our DFT code, with steps from PET-MAD (93 atoms): 306 s on 8 vCPUs (AMD EPYC).", "PBEsol relaxations and responses to fields and strains, for 3 phases, in our DFT code (93 atoms): 118 s on one H100.", "the phases relaxed again in LDA, in our DFT code, with steps from PET-MAD (93 atoms): 315 s on 8 vCPUs (AMD EPYC).", "LDA relaxations and responses to fields and strains, for 3 phases, in our DFT code (93 atoms): 133 s on one H200.", "HSE06 relaxations and responses to fields and strains, for 3 phases, in our DFT code (93 atoms): 564 s on one H200."]}